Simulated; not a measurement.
{"formula": "Mg2ZnTe3", "space_group": "Cc", "property": "point defect", "of": {"defect": "Te on Zn's site"}, "method": {"name": "r²SCAN+rVV10 supercell at one k-point, searched from several starting structures in PBEsol, corrected for its size, and set against HSE06's band edges", "program": "VASP 6.6.1, with our DFT code for the band edges and the permittivity, and pydefect 0.10.1 for the correction", "known_error": "This sort of defect wasn't checked systematically, but donors' levels deeper than 0.1 eV were 0.4 eV from measured ones on average, and anion vacancies' 0.6 eV; formation energies were 0.5 eV off for Schottky and Frenkel pairs, nearly all in halides, and a like calculation of neutral oxygen vacancies was 0.8 eV off."}, "notes": ["Charges from +4 to −2 were calculated, in a supercell of 48 atoms whose images lie 11.8 Å apart. There, at one mean-value k-point, away from Γ, VASP relaxed 29 defect structures with PBEsol, and then, with r²SCAN+rVV10, the best at each charge that the defect held. A relaxation stops, often at its first step in the second functional, once it is predicted to gain under 4 meV more in the first or 8 meV in the second, and that gain is counted. One that runs out of steps may have up to 50 meV left. The size correction (after Kumagai and Oba) uses a static permittivity of 8.2.", "The remaining notes are on the crystal's structure and ground state.", "The gap in r²SCAN+rVV10 is typically 20 to 30% too narrow, by our tests.", "With spin–orbit coupling a gap in r²SCAN+rVV10 is usually too narrow, so it needn't be nearer the real one than the gap without."], "caution": "Some of these results are doubtful; see the notes after them.", "values": {"host_band_gap_eV": 2.93, "stable_charges": [2, 1, 0, -1, -2], "transition_levels": [{"charges": "+2/+1", "above_valence_band_eV": 0.3, "below_conduction_band_eV": 2.62}, {"charges": "+1/0", "above_valence_band_eV": 0.8, "below_conduction_band_eV": 2.13}, {"charges": "0/-1", "above_valence_band_eV": 1.73, "below_conduction_band_eV": 1.19}, {"charges": "-1/-2", "above_valence_band_eV": 1.8, "below_conduction_band_eV": 1.13}], "formation_energy_with_fermi_level_at_valence_band_top_eV": {"+2": 0.69, "+1": 0.99, "0": 1.79, "-1": 3.52, "-2": 5.33}, "formation_energy_with_fermi_level_in_mid_gap_eV": 1.79, "growth_for_these_energies": {"favours_the_defect": "most", "chemical_potentials_from_elements_at_0_K_eV": {"Te": -0.09, "Zn": -0.98}, "in_equilibrium_with": ["the phases into which the crystal would decompose, in its place", "solid MgTe from the Materials Project", "solid ZnTe from the Materials Project", "solid MgTe₂ from the Materials Project"]}, "opposite_growth": {"chemical_potentials_from_elements_at_0_K_eV": {"Te": -1.07, "Zn": 0.0}, "in_equilibrium_with": ["the phases into which the crystal would decompose, in its place", "elemental Zn", "solid ZnTe from the Materials Project"], "adds_to_formation_energy_eV": 1.96}, "unpaired_electrons": {"+2": 0, "+1": 1, "0": 0, "-1": 1, "-2": 0}, "capture_of_a_carrier": {"charge_before": -1, "captures": "hole", "zero_phonon_line_eV": 1.73, "relaxation_energy_eV": 0.9, "mean_phonon_energy_meV": 11, "huang_rhys_factor": 81.1, "classical_barrier_to_nonradiative_capture_eV": 0.2, "emission_peak_if_radiative_eV": 0.84, "emission_width_at_300_K_eV": 0.51}}, "structure": {"cell": {"a": 7.737, "b": 13.444, "c": 7.714, "beta": 109.17}, "sites": [["Mg", "4a", 0, 0.0841, 0], ["Mg", "4a", 0.0006, 0.253, 0.5006], ["Zn", "4a", 0.0012, 0.4199, 0.0014], ["Te", "4a", 0.3633, 0.4159, 0.1189], ["Te", "4a", 0.3799, 0.2421, 0.6199], ["Te", "4a", 0.3824, 0.077, 0.1364]], "relaxed_in": "r²SCAN+rVV10", "starting_structure": "a calculated one from the Alexandria database"}, "ground_state": {"method": "r²SCAN+rVV10", "program": "our DFT code", "energy_above_hull_meV_per_atom": 14, "magnetic_order": "none"}, "notes_on_the_results": {"notes": ["Aligned by the mean electrostatic potential, HSE06's valence-band top lies 0.27 eV below r²SCAN+rVV10's, and its conduction-band bottom 0.06 eV above r²SCAN+rVV10's, whose gap is 2.59 eV with the supercell's settings. These values leave out spin–orbit coupling, which narrows the ground state's gap by 0.25 eV. Unless it is said below, a deep level stays put while those edges move, so its depth changes by that edge's shift.", "At a charge of +2, it has 4 Te at 2.93 to 2.99 Å, where Zn had 4 Te at 2.65 Å. At a charge of +1, with one unpaired electron and 87% of the atoms' spin on two Te, it has 4 Te at 2.92 to 3.32 Å, where Zn had 4 Te at 2.65 Å, and lies 0.7 Å off the site. At a charge of 0, it has 3 Te at 2.91 to 2.99 Å, where Zn had 4 Te at 2.65 Å (of which 1 Te is now 3.66 Å away), and lies 1.1 Å off the site. At a charge of −1, with one unpaired electron and 78% of the atoms' spin on two Te, it has 3 Te at 2.85 to 3.37 Å and 2 Mg at 3.06 to 3.42 Å, where Zn had 4 Te at 2.65 Å (of which 1 Te is now 3.79 Å away), and lies 1.5 Å off the site, and one Te atom has moved 1.0 Å away from the defect's site. At a charge of −2, it has 2 Te at 2.81 to 3.15 Å and 2 Mg at 2.83 to 2.86 Å, where Zn had 4 Te at 2.65 Å (of which 2 Te are now 3.83 to 3.88 Å away), and lies 1.8 Å off the site, and one Te atom has moved 1.3 Å away from the defect's site.", "These energies put the crystal 14 meV per atom above its competing phases of other formulas, which is within the functional's error, so it is taken as level with them, which narrows the chemical potentials' range or fixes them.", "At a charge of −1 the defect can capture a hole from the valence-band top, which frees 1.73 eV. The atoms then move, by 15.5 amu^½ Å in mass-weighted distance, and give 0.90 eV to phonons, so the emission peaks at 0.84 eV. Of that relaxation, 0.08 eV is the correction for the cell's size, mostly for the ions' polarisation beyond it. The motion and its forces are only those within the cell. By the forces that set off that motion, the phonons' mean energy is 11 meV, and so the Huang–Rhys factor is 81. That makes the band 0.23 eV wide at half its height in the cold, and 0.51 eV at 300 K. The two states' parabolas cross 0.20 eV up, which is the classical barrier to capture without light. Any error in HSE06's gap passes into these energies. Stiff modes rule the phonons' mean energy, so the Huang–Rhys factor is a lower bound. In our tests in GaN, this method's emission peaks were 0.15 to 0.9 eV too low.", "With the Fermi level less than 0.26 eV below the conduction-band bottom its energy is below zero, so it would form until it had pushed the Fermi level back.", "The charge −1 is stable by only 0.03 eV, which is within this method's error, so it may not be stable at all. Only the nearest neighbours are listed, so longer bonds may be left out. HSE06 often makes so wide a gap too narrow, by a few tenths of an eV or, in the widest, by over 2 eV, so levels may lie further from one edge or both than is given, and one just inside the true gap may be missed. The edges' error also passes into the formation energies of charged states, and of those with a shallow or localised carrier."]}, "run_times": {"this_property": ["Our DFT code, r²SCAN single point, 2 runs (12 atoms): 28 s (3×3×3 k-mesh) and 40 s (5×5×5 k-mesh) on 4 vCPUs.", "Our DFT code, r²SCAN single point with band energies, 3 runs (12 atoms): from 17 s (4×4×4 k-mesh, bands at 4 k-points) to 2.6 min (3×3×3 k-mesh, bands at 80 k-points) on 4 vCPUs, summing to 3.2 min.", "Our DFT code, HSE06 single point with band energies (12 atoms, 3×3×3 k-mesh, bands at 3 k-points): 75 s on 16 vCPUs (AMD EPYC).", "Our DFT code, r²SCAN DFPT Γ-point phonons, permittivity and Born charges with their ground state (12 atoms, 36 k-points, further k-points of its own for the field's response): 8.8 min on 4 vCPUs (Intel Xeon Platinum 8259CL).", "pydefect, finite-size charge corrections, 28 runs: 2 to 4 s each on 4 vCPUs, summing to 70 s.", "Its runs, timed or not, include those on the perfect crystal, and any on an element, but not those behind its hull of competing phases."]}}